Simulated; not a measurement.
{"formula": "PtSiS", "space_group": "Pca2_1", "property": "electronic permittivity and Born charges", "method": {"name": "HSE06 perturbation theory, with the ions held, on the structure from r²SCAN", "program": "dft", "known_error": "In our tests of HSE06 on 19 crystals without moments, the electronic permittivity was typically 2% from the measured one, and at worst 35% too low."}, "notes": ["The indices and the reflectance, at normal incidence, hold well below the gap and above the vibrations, and the polarisability is by Clausius and Mossotti's relation. A single permittivity is a mean over directions, and the single index and the reflectance follow from the mean electronic permittivity. The principal indices are listed lowest first, and the birefringence is their spread.", "Tensors have x along a and y in the plane of a and b, and a Born tensor is that of the atom at its site's listed position, with a row for each direction of the field.", "The structure's stability wasn't tested in HSE06.", "The values leave out spin–orbit coupling.", "The remaining notes are on the crystal's structure and ground state.", "The gap in r²SCAN is typically 20 to 30% too narrow, by our tests."], "caution": "Some of these results are doubtful; see the notes after them.", "structure": {"cell": {"a": 5.799, "b": 5.886, "c": 5.746}, "sites": [["Pt", "4a", 0.0119, 0.2383, 0], ["Si", "4a", 0.1074, 0.1322, 0.3893], ["S", "4a", 0.1112, 0.6408, 0.1032]], "relaxed_in": "r²SCAN", "starting_structure": "a calculated one from the Alexandria database"}, "values": {"electronic_permittivity": 12.9, "refractive_index": 3.58, "principal_refractive_indices": [3.58, 3.585, 3.59], "birefringence": 0.01, "reflectance_below_the_gap": 0.318, "electronic_polarisability_Å3_per_formula_unit": 9.34, "electronic_permittivity_tensor": [[12.8, 0, 0], [0, 12.8, 0], [0, 0, 12.9]], "born_charges_e": [{"site": "Pt", "mean": -1.87, "tensor": [[-1.84, -0.38, 0.33], [-0.28, -1.85, 0.32], [0.33, 0.33, -1.92]]}, {"site": "Si", "mean": 3.4, "tensor": [[3.38, 0.01, -0.37], [-0.36, 3.35, 0.3], [-0.14, 0.14, 3.48]]}, {"site": "S", "mean": -1.53, "tensor": [[-1.54, -0.4, 0.2], [-0.15, -1.5, -0.18], [0.44, -0.44, -1.56]]}]}, "ground_state": {"method": "r²SCAN", "program": "dft", "energy_above_hull_meV_per_atom": 0, "magnetic_order": "none"}, "notes_on_the_results": {"notes": ["Where the gap without exact exchange is narrow or closed, as it is here, HSE06's electronic permittivity can be far off."]}, "run_times": {"this_property": ["HSE06 single point (12 atoms, 3×3×3 k-mesh): 13 s on 16 vCPUs (AMD EPYC).", "HSE06 DFPT permittivity and Born charges with their ground state (12 atoms, 3×3×3 k-mesh, 6×6×6 k-mesh for the field's response in a reduced basis, 8×8×8 k-mesh for the sum of the electric susceptibility, 12-point k-mesh for the exact exchange in that response): 17 min on 32 vCPUs (AMD EPYC).", "Together these used 9.3 vCPU-hours."]}}